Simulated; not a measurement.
{"formula": "MgPd3Sn3", "space_group": "R-3", "property": "orbital make-up of the electronic states", "method": {"name": "r²SCAN, with Löwdin's projections of the states", "program": "our DFT code", "known_error": "In our tests on 61 crystals, our DFT code and VASP agreed within 0.05 eV on a centre and 1 point on a share nine times in ten, but another choice of orbitals often changes a share by 10 to 60% of itself, and typically moves a centre by 0.1 eV, or by 0.3 for an early metal's d and 0.7 for a metal's p."}, "notes": ["Our DFT code projects the states on free atoms' orbitals, made orthogonal by Löwdin's method, and our own script averages over energy, so counts and shares are approximate.", "A shell's centre is the mean energy of the middle 80% of its filled states, over all its element's atoms, and its marks are the means around their 10% and 90% points. Its count includes its share of the bonds, so a formally empty shell has one too.", "Energies are from the Fermi level, and states are counted down to −12 eV, or −17 for Sn 5s and Sn 5p. A shell may have gaps between its marks, so its centre is a mean and needn't be a level. Weight in a distant band can pull a mark far out, and the centre too.", "Densities of states are of both spins, and are converged to about 5%, except beside narrow peaks and in dips. Those at the Fermi level are averaged over about 0.1 eV, so beside a steep edge they take in its tail.", "The rest of the states lies in shells that aren't named, such as most elements' outer s, or in no orbital, as between the atoms. Most metals' empty p shells aren't projected on, so their neighbours' counts and shares take in part of that weight.", "These states are calculated without spin–orbit coupling, which would split Sn 5p."], "structure": {"cell": {"a": 7.878, "c": 16.112}, "sites": [["Mg", "6c", 0, 0, 0.1676], ["Pd", "18f", 0.0017, 0.3427, 0.4458], ["Sn", "18f", 0.0048, 0.3195, 0.6119]], "relaxed_in": "r²SCAN", "starting_structure": "a calculated one from the Alexandria database"}, "values": {"filled_shells": {"Pd 4d": {"electrons_per_atom": 9.4, "centre_eV": -3.56, "lower_mark_eV": -5.0, "upper_mark_eV": -2.2}, "Sn 5s": {"electrons_per_atom": 1.4, "centre_eV": -7.76, "lower_mark_eV": -9.9, "upper_mark_eV": -2.1}, "Sn 5p": {"electrons_per_atom": 2.7, "centre_eV": -3.43, "lower_mark_eV": -6.8, "upper_mark_eV": -0.8}}, "states_at_the_fermi_level_per_eV_per_atom": 0.25, "mean_states_per_eV_per_atom_in_ranges_from_the_fermi_level": {"−1.5 to 0 eV": 0.38, "−0.3 to 0 eV": 0.27, "0 to 0.3 eV": 0.26, "0 to 1.5 eV": 0.32}, "shares_at_the_fermi_level_percent": {"Sn 5p": 54, "Pd 4d": 25, "Sn 5s": 8, "the rest": 13}, "states_at_the_fermi_level_per_eV_per_atom_of_its_element": {"Pd 4d": 0.15, "Sn 5s": 0.046, "Sn 5p": 0.32}}, "ground_state": {"method": "r²SCAN", "program": "our DFT code", "energy_above_hull_meV_per_atom": 45, "magnetic_order": "none"}, "notes_on_the_results": {"notes": ["Within 1.5 eV of the Fermi level the density of states, per eV and atom and averaged over about 0.1 eV, is highest (0.60) at −1.35 eV. Within 1.5 eV of the Fermi level it is lowest (0.20) at +0.55 eV."]}, "run_times": {"this_property": ["Our DFT code, r²SCAN single point with density of states (14 atoms, 6×6×6 k-mesh, 11×11×11 k-mesh for the density of states): 47 s on 16 vCPUs (Intel Xeon)."]}}